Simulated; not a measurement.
{"material": "amorphous SiO₂/largely crystalline HfO₂ with an oxide layer of Cs", "family": "dipole layers between amorphous silica and largely crystalline hafnia", "design": {"dopant": "Cs", "codopant": null, "share": 50}, "added_cations_1e14_per_cm2": {"Cs": 7.26}, "method": "Learned potentials made this structure. NEP89 quenched the two films, and PET-MAD relaxed them, and then, with every mass set to 25 u, melted the middle of the stack at 5000 K, held it at 3200 K for 4.5 ps, cooled it to 1400 K in 9 ps and then to 100 K, and relaxed it. r²SCAN at 500 eV (PAW, Γ point, dipole correction) then relaxed it for up to 12 steps, towards 0.12 eV/Å. Atoms tagged 0 stayed where the potentials put them, and those tagged 2 moved as one body. The undoped stacks' and crystalline oxides' values were calculated beforehand in the DFT code, with the same PAW files. A threshold shift is the vacuum step of a blank, which is the same stack with a layer of HfO₂, less this stack's.", "check_against_measurements": "This method missed its check: for six elements, differences between mean shifts were 0.32 V off, where 0.25 was allowed and predicting no change gives 0.44. That supports a large change's direction, and not its size. The other quantities are unchecked. No measured shift was compared for Cs.", "limits": "There is no silicon channel, gate metal or fixed charge, and the layer was put at the interface by hand. The potentials have no explicit long-range electrostatics. PET-MAD's energies favour large dipoles more than r²SCAN's do, so it probably exaggerates differences between layers. The slab's free faces can set its gap. The melt's height is fixed by an assumed volume for each oxide, which the added thickness mostly repeats.", "note": "This is one small glass. Its step scatters from glass to glass by 0.6 to 1.2 V, depending on the layer, so only the mean of many is a prediction. A state's shares are as the DFT code divides it among the atoms, and another division would give other shares.", "zero_of_the_shifts": "The blank only adds HfO₂ to HfO₂, which should shift nothing, yet its vacuum step lies 0.26 ± 0.05 V from that of the stack with no layer, for an unknown cause. So the zero of these shifts is unsure by about that much, and those from the blank were mostly more negative than the measured ones.", "threshold_shift_of_all_cells_V": {"mean": -2.41, "standard_error": 0.131, "cells": 118, "mean_from_the_stack_with_no_layer": -2.133}, "r2SCAN": {"vacuum_step_hafnia_less_silica_eV": -0.781, "slab_gap_eV": 3.479, "highest_filled_state_shares": {"O": 0.92, "Si": 0.0, "Hf": 0.05, "Cs": 0.03}, "lowest_empty_state_shares": {"O": 0.39, "Si": 0.01, "Hf": 0.09, "Cs": 0.51}, "threshold_shift_V": -0.739, "largest_force_left_eV_per_angstrom": 0.105, "dopants": {"Cs": {"effective_coordination_number": 4.15, "oxygen_bond_angstrom": 2.954, "share_of_its_oxygens_on_Si": 0.54, "share_of_its_oxygens_on_Hf": 0.46}}, "Si_O_Si_bridges": 46, "oxygens_on_one_Si": 4, "O_O_bonds": 0}, "structure_from_the_learned_potentials": {"cell_angstrom": [10.5, 10.5, 31.0], "elements": "O Si O Si O O O Si O O Si Si O O Si Si O Si O Si O O O O O O Si O O Si Si O Si O O O O O O O O O Si O Si Si Si Si O O O O O O O O Si Si O O O O Si Si O O Si O O O O Si O O Hf O Hf O O O O O O O Hf Hf O Hf O O O O O O O O O O O Hf O Hf O O O Hf Hf O Hf O Hf O O O O Hf O O O O O Hf Hf Hf O Hf O Hf O O O O O Hf Hf O Hf Hf Hf O Hf O Hf O Cs Cs Cs O O Cs Cs Cs Cs Cs O O", "tags": "100110101110011100010110001110011100100000011001011110001000101100111110121121111111111222122111222222212111222122212121222111112221211222211122111111111111", "positions_angstrom": [[3.493, 0.252, 12.349], [8.084, 5.656, 6.833], [2.458, 1.23, 8.029], [1.945, 0.81, 12.276], [4.094, 6.064, 10.14], [4.621, 7.228, 5.738], [2.404, 3.209, 10.058], [8.967, 0.831, 7.417], [4.103, 7.14, 12.462], [5.948, 8.169, 10.723], [2.774, 3.496, 11.581], [7.81, 8.662, 7.034], [7.625, 8.585, 8.668], [8.552, 6.572, 11.039], [3.15, 6.365, 11.409], [6.689, 9.293, 9.812], [8.011, 5.58, 8.461], [2.859, 3.557, 6.0], [8.404, 7.239, 6.506], [8.308, 6.261, 12.654], [5.014, 1.647, 7.476], [9.108, 6.978, 13.788], [8.912, 1.988, 11.658], [6.356, 9.006, 6.402], [0.539, 3.223, 8.198], [4.599, 8.04, 8.201], [5.679, 2.531, 11.39], [9.221, 4.216, 10.268], [6.674, 6.716, 12.843], [5.016, 5.669, 6.152], [3.93, 6.607, 8.628], [7.416, 10.358, 10.793], [1.229, 7.405, 9.429], [2.503, 5.027, 12.066], [9.648, 1.973, 6.469], [4.716, 5.544, 7.73], [1.444, 0.653, 10.687], [10.43, 6.488, 9.185], [6.643, 5.344, 6.068], [5.637, 10.237, 8.991], [2.336, 6.854, 8.385], [2.965, 3.714, 7.612], [6.07, 1.26, 8.623], [6.848, 3.614, 11.566], [5.603, 7.819, 12.264], [10.417, 3.417, 6.679], [4.815, 8.59, 6.672], [8.598, 0.306, 11.867], [9.85, 0.458, 8.712], [9.81, 9.94, 11.16], [8.399, 0.075, 13.396], [1.982, 2.474, 12.525], [1.865, 7.237, 10.944], [3.967, 4.629, 5.405], [7.546, 1.38, 7.976], [0.984, 8.976, 9.277], [4.871, 0.243, 13.257], [3.644, 0.997, 6.887], [3.87, 9.921, 6.457], [9.304, 4.615, 6.448], [4.355, 3.339, 11.823], [1.226, 3.705, 5.696], [9.052, 5.755, 9.713], [8.466, 3.542, 11.537], [8.76, 9.914, 6.63], [3.258, 1.998, 5.64], [0.27, 10.3, 9.911], [5.506, 9.203, 13.106], [5.711, 2.215, 9.838], [8.682, 4.602, 12.797], [1.079, 0.251, 13.45], [2.073, 2.758, 8.564], [5.009, 3.731, 17.946], [3.239, 9.082, 23.773], [8.511, 3.831, 20.386], [8.438, 7.696, 21.873], [1.487, 7.967, 24.059], [1.283, 0.032, 21.045], [1.514, 2.453, 21.948], [6.934, 4.972, 19.824], [10.218, 7.98, 19.991], [8.528, 5.193, 21.814], [4.985, 2.414, 21.794], [3.135, 2.479, 19.913], [3.258, 1.114, 21.379], [3.231, 6.261, 21.459], [8.653, 0.033, 21.138], [10.238, 0.054, 25.161], [8.486, 4.152, 25.588], [4.985, 4.151, 25.595], [3.414, 7.652, 19.976], [8.489, 1.346, 25.536], [1.489, 9.406, 25.585], [5.004, 7.66, 22.0], [10.232, 5.047, 19.861], [1.53, 7.69, 21.854], [10.236, 9.082, 23.772], [8.486, 9.404, 25.587], [4.987, 6.594, 25.538], [3.238, 5.302, 25.164], [10.234, 1.304, 23.577], [3.239, 0.051, 25.164], [1.484, 6.596, 25.53], [8.46, 2.473, 21.956], [1.483, 1.347, 25.534], [10.233, 1.196, 21.481], [10.227, 6.506, 21.442], [10.229, 2.512, 19.95], [6.737, 0.052, 25.164], [3.24, 3.832, 23.773], [8.485, 2.716, 24.062], [1.651, 8.778, 17.996], [6.733, 3.833, 23.774], [3.239, 1.305, 23.582], [4.988, 9.403, 25.591], [1.465, 3.807, 20.367], [6.732, 6.556, 23.582], [3.449, 10.194, 19.851], [6.735, 9.083, 23.772], [1.446, 5.169, 21.804], [10.237, 6.554, 23.577], [8.486, 7.967, 24.061], [6.736, 5.301, 25.166], [1.71, 8.843, 19.885], [4.981, 5.192, 21.44], [8.262, 8.93, 19.885], [8.485, 9.222, 18.042], [4.992, 9.004, 20.485], [1.49, 4.154, 25.587], [3.238, 6.555, 23.58], [4.99, 1.346, 25.54], [3.015, 4.991, 19.783], [8.488, 6.593, 25.531], [5.017, 3.726, 19.848], [6.743, 6.298, 21.432], [10.238, 3.83, 23.772], [4.987, 7.965, 24.062], [1.489, 2.716, 24.06], [10.238, 5.302, 25.16], [4.974, 10.425, 21.893], [6.695, 1.122, 21.421], [6.503, 10.239, 19.875], [4.986, 2.715, 24.064], [6.736, 1.307, 23.58], [10.045, 2.24, 14.518], [6.844, 1.194, 17.401], [3.942, 6.462, 17.46], [6.585, 7.688, 19.922], [5.837, 1.316, 12.428], [7.473, 8.796, 15.244], [5.427, 3.714, 14.714], [2.867, 0.738, 17.048], [10.099, 6.963, 17.258], [1.108, 8.097, 13.78], [6.842, 2.478, 19.933], [4.807, 0.678, 14.775]]}, "structure_after_r2SCAN": {"cell_angstrom": [10.5, 10.5, 31.0], "elements": "O Si O Si O O O Si O O Si Si O O Si Si O Si O Si O O O O O O Si O O Si Si O Si O O O O O O O O O Si O Si Si Si Si O O O O O O O O Si Si O O O O Si Si O O Si O O O O Si O O Hf O Hf O O O O O O O Hf Hf O Hf O O O O O O O O O O O Hf O Hf O O O Hf Hf O Hf O Hf O O O O Hf O O O O O Hf Hf Hf O Hf O Hf O O O O O Hf Hf O Hf Hf Hf O Hf O Hf O Cs Cs Cs O O Cs Cs Cs Cs Cs O O", "tags": "100110101110011100010110001110011100100000011001011110001000101100111110121121111111111222122111222222212111222122212121222111112221211222211122111111111111", "positions_angstrom": [[3.453, 0.199, 12.287], [8.084, 5.656, 6.833], [2.458, 1.23, 8.029], [1.926, 0.811, 12.243], [4.086, 6.053, 10.134], [4.621, 7.228, 5.738], [2.394, 3.218, 10.054], [8.967, 0.831, 7.417], [4.137, 7.092, 12.458], [5.96, 8.143, 10.692], [2.785, 3.499, 11.572], [7.81, 8.662, 7.034], [7.625, 8.585, 8.668], [8.56, 6.565, 11.019], [3.15, 6.356, 11.408], [6.69, 9.292, 9.807], [8.011, 5.58, 8.461], [2.859, 3.557, 6.0], [8.404, 7.239, 6.506], [8.355, 6.252, 12.63], [5.014, 1.647, 7.476], [9.192, 6.96, 13.742], [8.942, 1.973, 11.653], [6.356, 9.006, 6.402], [0.539, 3.223, 8.198], [4.599, 8.04, 8.201], [5.684, 2.536, 11.38], [9.228, 4.202, 10.253], [6.721, 6.722, 12.825], [5.016, 5.669, 6.152], [3.93, 6.607, 8.628], [7.416, 10.364, 10.778], [1.231, 7.404, 9.434], [2.494, 5.023, 12.063], [9.648, 1.973, 6.469], [4.716, 5.544, 7.73], [1.414, 0.682, 10.66], [10.43, 6.488, 9.185], [6.643, 5.344, 6.068], [5.637, 10.237, 8.991], [2.336, 6.854, 8.385], [2.965, 3.714, 7.612], [6.07, 1.26, 8.623], [6.876, 3.584, 11.579], [5.626, 7.79, 12.232], [10.417, 3.417, 6.679], [4.815, 8.59, 6.672], [8.6, 0.302, 11.851], [9.85, 0.458, 8.712], [9.803, 9.922, 11.153], [8.358, 0.071, 13.376], [2.021, 2.463, 12.521], [1.873, 7.241, 10.948], [3.967, 4.629, 5.405], [7.546, 1.38, 7.976], [0.984, 8.976, 9.277], [4.827, 0.205, 13.196], [3.644, 0.997, 6.887], [3.87, 9.921, 6.457], [9.304, 4.615, 6.448], [4.371, 3.375, 11.778], [1.226, 3.705, 5.696], [9.06, 5.743, 9.706], [8.492, 3.529, 11.535], [8.76, 9.914, 6.63], [3.258, 1.998, 5.64], [0.258, 10.295, 9.907], [5.493, 9.186, 13.04], [5.722, 2.227, 9.827], [8.717, 4.599, 12.779], [1.037, 0.262, 13.404], [2.073, 2.758, 8.564], [4.895, 3.655, 17.575], [3.146, 8.979, 23.373], [8.416, 3.752, 19.997], [8.34, 7.606, 21.469], [1.394, 7.865, 23.658], [1.17, -0.054, 20.617], [1.413, 2.357, 21.546], [6.864, 4.908, 19.412], [10.136, 7.886, 19.627], [8.435, 5.104, 21.423], [4.877, 2.324, 21.386], [3.036, 2.395, 19.524], [3.154, 1.024, 20.983], [3.138, 6.179, 21.059], [8.558, -0.053, 20.782], [10.145, -0.048, 24.761], [8.393, 4.05, 25.187], [4.892, 4.049, 25.195], [3.33, 7.569, 19.575], [8.396, 1.244, 25.136], [1.396, 9.304, 25.185], [4.916, 7.566, 21.594], [10.144, 4.964, 19.472], [1.452, 7.598, 21.447], [10.144, 8.98, 23.372], [8.393, 9.302, 25.187], [4.894, 6.492, 25.138], [3.146, 5.199, 24.763], [10.141, 1.202, 23.177], [3.146, -0.051, 24.764], [1.391, 6.493, 25.13], [8.371, 2.387, 21.553], [1.39, 1.245, 25.134], [10.14, 1.115, 21.082], [10.139, 6.407, 21.056], [10.133, 2.425, 19.534], [6.644, -0.05, 24.764], [3.147, 3.73, 23.372], [8.392, 2.614, 23.661], [1.562, 8.652, 17.597], [6.64, 3.73, 23.374], [3.146, 1.203, 23.181], [4.895, 9.3, 25.191], [1.367, 3.728, 19.98], [6.639, 6.453, 23.182], [3.353, 10.111, 19.459], [6.642, 8.981, 23.371], [1.355, 5.076, 21.419], [10.144, 6.452, 23.177], [8.393, 7.865, 23.661], [6.643, 5.198, 24.765], [1.621, 8.75, 19.486], [4.892, 5.108, 21.021], [8.183, 8.856, 19.539], [8.489, 9.192, 17.723], [4.902, 8.93, 20.098], [1.397, 4.051, 25.187], [3.145, 6.453, 23.18], [4.898, 1.243, 25.14], [2.908, 4.914, 19.385], [8.396, 6.491, 25.131], [4.908, 3.639, 19.48], [6.654, 6.219, 21.021], [10.145, 3.728, 23.372], [4.894, 7.862, 23.662], [1.396, 2.614, 23.66], [10.145, 5.199, 24.76], [4.876, 10.34, 21.504], [6.604, 1.038, 21.029], [6.419, 10.163, 19.494], [4.893, 2.612, 23.664], [6.643, 1.204, 23.18], [9.95, 2.1, 14.589], [6.825, 1.126, 17.051], [3.918, 6.44, 17.094], [6.496, 7.613, 19.507], [5.784, 1.306, 12.403], [7.427, 8.669, 15.161], [5.322, 3.615, 14.705], [2.659, 0.807, 16.794], [9.998, 6.74, 16.975], [1.214, 8.147, 13.902], [6.737, 2.41, 19.556], [4.724, 0.604, 14.718]]}, "run_times": ["melt and quench of 2 cells with the learned potential PET-MAD, 64 runs (156 atoms): 2,062 to 5,764 s each on 4 vCPUs (AMD EPYC, Intel Xeon).", "r²SCAN relaxation, 125 runs (156 atoms): 145 to 1,074 s each on 16 vCPUs (AMD EPYC, Intel Xeon).", "HSE06 single point, 4 runs (156 atoms): 440 to 993 s each on 16 vCPUs (AMD EPYC, Intel Xeon)."]}